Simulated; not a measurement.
{"formula": "C9H10N4O4", "space_group": "P-1", "property": "orbital make-up of the electronic states", "method": {"name": "r²SCAN+rVV10, with Löwdin's projections of the states", "program": "our DFT code", "known_error": "In our tests on 61 crystals, our DFT code and VASP agreed within 0.05 eV on a centre and 1 point on a share nine times in ten, but another choice of orbitals often changes a share by 10 to 60% of itself, and typically moves a centre by 0.1 eV, or by 0.3 for an early metal's d and 0.7 for a metal's p."}, "notes": ["Our DFT code projects the states on free atoms' orbitals, made orthogonal by Löwdin's method, and our own script averages over energy, so counts and shares are approximate.", "A shell's centre is the mean energy of the middle 80% of its filled states, over all its element's atoms, and its marks are the means around their 10% and 90% points. Its count includes its share of the bonds, so a formally empty shell has one too.", "What a shell has below the lowest energy that is counted, as in the 2s bands of N, O and F, is left out, so its count can be short.", "Energies are from the valence-band top, and states are counted down to −12 eV. A shell may have gaps between its marks, so its centre is a mean and needn't be a level. Weight in a distant band can pull a mark far out, and the centre too.", "The shares of the highest filled and the lowest empty state are means over any states that are degenerate with them. Those within 0.3 eV can differ, since a flatter band nearby can outweigh that state.", "The rest of the states lies in shells that aren't named, such as most elements' outer s, or in no orbital, as between the atoms."], "caution": "The crystal's structure or ground state is in some doubt; see the notes after the results.", "structure": {"cell": {"a": 6.946, "b": 8.082, "c": 9.933, "alpha": 67.07, "beta": 88.18, "gamma": 76}, "sites": [["C", "2i", 0.0055, 0.2594, 0.4971], ["C", "2i", 0.026, 0.3226, 0.3426], ["C", "2i", 0.1009, 0.7028, 0.7489], ["C", "2i", 0.1544, 0.8233, 0.4485], ["C", "2i", 0.2031, 0.1621, 0.9775], ["C", "2i", 0.2308, 0.228, 0.818], ["C", "2i", 0.25, 0.7893, 0.6894], ["C", "2i", 0.2786, 0.8478, 0.5391], ["C", "2i", 0.4085, 0.3013, 0.7626], ["H", "2i", 0.062, 0.1241, 1.002], ["H", "2i", 0.0829, 0.6542, 0.8654], ["H", "2i", 0.1717, 0.8696, 0.3321], ["H", "2i", 0.2123, 0.2686, 0.0174], ["H", "2i", 0.2451, 0.3305, 0.5463], ["H", "2i", 0.3255, 0.0422, 0.0368], ["H", "2i", 0.3706, 0.4338, 0.6677], ["H", "2i", 0.3977, 0.9136, 0.4951], ["H", "2i", 0.4854, 0.3204, 0.8471], ["H", "2i", 0.5124, 0.2028, 0.7276], ["O", "2i", 0.183, 0.4744, 0.1414], ["O", "2i", 0.2991, 0.4325, 0.3548], ["O", "2i", 0.3525, 0.7693, 0.9141], ["O", "2i", 0.4911, 0.0985, 0.2748], ["N", "2i", 0.0998, 0.2137, 0.7366], ["N", "2i", 0.1304, 0.2737, 0.5902], ["N", "2i", 0.1776, 0.4153, 0.2747], ["N", "2i", 0.3786, 0.8209, 0.7831]], "relaxed_in": "r²SCAN+rVV10", "starting_structure": "a measured one from the Crystallography Open Database"}, "values": {"filled_shells": {"C 2p": {"electrons_per_atom": 2.7, "centre_eV": -5.02, "lower_mark_eV": -8.9, "upper_mark_eV": -1.7}, "H 1s": {"electrons_per_atom": 0.6, "centre_eV": -5.29, "lower_mark_eV": -9.1, "upper_mark_eV": -3.2}, "O 2p": {"electrons_per_atom": 4.4, "centre_eV": -3.74, "lower_mark_eV": -8.5, "upper_mark_eV": -1.5}, "N 2p": {"electrons_per_atom": 2.6, "centre_eV": -6.25, "lower_mark_eV": -9.6, "upper_mark_eV": -1.0}}, "shares_within_0.3_eV_of_the_valence_band_top_percent": {"C 2p": 47, "N 2p": 37, "O 2p": 10, "H 1s": 4, "the rest": 1}, "shares_within_0.3_eV_of_the_conduction_band_bottom_percent": {"O 2p": 43, "N 2p": 27, "C 2p": 26, "H 1s": 1, "the rest": 3}, "shares_of_the_highest_filled_state_percent": {"C 2p": 42, "N 2p": 42, "O 2p": 10, "H 1s": 5, "the rest": 1}, "shares_of_the_lowest_empty_state_percent": {"O 2p": 40, "C 2p": 31, "N 2p": 25, "the rest": 3}}, "ground_state": {"method": "r²SCAN+rVV10", "program": "our DFT code", "energy_above_hull_meV_per_atom": 462, "magnetic_order": "none"}, "notes_on_the_results": {"notes": ["The remaining notes are on the crystal's structure and ground state.", "In our tests on crystals of molecules, so narrow a gap in r²SCAN+rVV10 was typically 25 to 40% narrower than HSE06's, which may itself be too narrow."]}, "run_times": {"this_property": ["Our DFT code, r²SCAN+rVV10 single point with density of states (54 atoms, 48 k-points, 432-point k-mesh for the density of states): 1.7 min on 16 vCPUs (AMD EPYC)."]}}